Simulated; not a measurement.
{"formula": "La2CoSn4", "space_group": "Amm2", "property": "Mössbauer parameters", "of": {"nucleus": "119Sn"}, "method": {"name": "r²SCAN", "program": "dft", "known_error": "In our tests its isomer shifts missed 27 measured ones by 0.12 mm/s on average, and its splittings were typically a quarter off, and too large for tin(II)."}, "notes": ["The parameters are for atoms at rest. Velocities are for the γ ray of 23.87 keV. The splitting has the sign of eQVzz, for the excited level's tabulated quadrupole moment Q of −132 mb (Stone, IAEA, INDC(NDS)-0833, 2021). A site's number counts its element's sites in the structure's order.", "The hyperfine field rests on the calculated magnetic order, leaves out its orbital and dipolar parts, and isn't given as a value. At Sb in Pd₂MnSb it was 15% too large (Phys. Rev. C 13, OSTI 7362589).", "The isomer shift is against CaSnO₃ or SnO₂, from the density at the nucleus by a straight line that is fitted to the measured shifts of 27 sites. How well it ranks similar crystals hasn't been tested.", "Spin–orbit coupling is left out, which can move the gradients at and beside Sn. In our tests it moved some heavy elements' by next to nothing, and Bi's in Bi₂Se₃ by over half.", "The gradients are those of the magnetic state, whose order, uneven filling of the orbitals or slight distortion can give a site a gradient or an asymmetry that the structure's symmetry forbids.", "Where the asymmetry is near 1, the signs and Vzz's axis say little.", "The remaining notes are on the crystal's structure and ground state.", "r²SCAN puts the magnetic metals Cr, Fe and Co too low in energy beside many of their compounds, so one that has been made can seem unstable, most of all where that element is among its competing phases.", "r²SCAN can give a metal moments that are too large, or that the real one lacks, and can choose the wrong order."], "caution": "The crystal's structure or ground state is in some doubt; see the notes after the results.", "structure": {"cell": {"a": 4.536, "b": 4.572, "c": 17.931}, "sites": [["La", "2a", 0, 0, 0], ["La", "2b", 0.5, 0, 0.211], ["Co", "2a", 0, 0, 0.7958], ["Sn", "2a", 0, 0, 0.3623], ["Sn", "2a", 0, 0, 0.6541], ["Sn", "2b", 0.5, 0, 0.551], ["Sn", "2b", 0.5, 0, 0.8605]], "relaxed_in": "r²SCAN", "starting_structure": "a calculated one from the Materials Project"}, "values": {"sites": {"Sn1": {"isomer_shift_mm_per_s": 2.02, "quadrupole_splitting_mm_per_s": -2.27, "Vzz_1e21_V_per_m2": 25.5, "asymmetry": 0.68, "Vzz_axis": "along a", "contact_hyperfine_field_T": null}, "Sn2": {"isomer_shift_mm_per_s": 1.9, "quadrupole_splitting_mm_per_s": 0.78, "Vzz_1e21_V_per_m2": 8.16, "asymmetry": 0.97, "contact_hyperfine_field_T": null}, "Sn3": {"isomer_shift_mm_per_s": 2.19, "quadrupole_splitting_mm_per_s": 1.52, "Vzz_1e21_V_per_m2": -18.1, "asymmetry": 0.23, "Vzz_axis": "along b", "contact_hyperfine_field_T": null}, "Sn4": {"isomer_shift_mm_per_s": 1.99, "quadrupole_splitting_mm_per_s": -2.21, "Vzz_1e21_V_per_m2": 25.7, "asymmetry": 0.49, "Vzz_axis": "along b", "contact_hyperfine_field_T": null}}, "mean_isomer_shift_mm_per_s": 2.02}, "ground_state": {"method": "r²SCAN", "program": "dft", "energy_above_hull_meV_per_atom": 6, "magnetic_order": "antiferromagnetic"}, "notes_on_the_results": {"notes": ["At Sn1 the calculation gives a contact hyperfine field of size 0.6 T.", "At Sn2 the asymmetry is so near 1 that the quadrupole splitting and Vzz have no sign.", "At Sn2 the calculation gives a contact hyperfine field of size 7.3 T.", "At Sn3 the calculation gives a contact hyperfine field of size 0.4 T.", "At Sn4 the calculation gives a contact hyperfine field of size 1.4 T.", "By Löwdin's projections, Sn1's valence shell holds 1.44 s and 2.79 p electrons, of which the p orbital along the axis of Vzz holds 0.75 electrons, and the two across it 1.02 each on average; Sn3's valence shell holds 1.43 s and 2.76 p electrons, of which the p orbital along the axis of Vzz holds 1.09 electrons, and the two across it 0.84 each on average; Sn4's valence shell holds 1.43 s and 2.83 p electrons, of which the p orbital along the axis of Vzz holds 0.77 electrons, and the two across it 1.03 each on average. These counts move charge from anions to cations, so they compare only between sites with like neighbours, and to about 0.03 electron. In our tests such counts followed large changes of a gradient, but not always those of about 10%. In a few test crystals an s electron was worth about +3.6 mm/s of shift, and a p electron −0.4.", "The remaining notes are on the crystal's structure and ground state.", "In its magnetic order, a distortion shifts atoms by up to 0.03 Å, which is averaged out in the structure that is given."]}, "run_times": {"this_property": ["r²SCAN single point with electric field gradients, 2 runs (14 atoms, spin-polarised): 1.8 min (252 k-points) and 2.7 min (480 k-points) on 16 vCPUs (AMD EPYC).", "r²SCAN single point (14 atoms, 288 k-points, spin-polarised): 2.3 min on 16 vCPUs (AMD EPYC).", "Together these used 1.8 vCPU-hours."]}}